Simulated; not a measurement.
{"formula": "Ta2Mo2O11", "space_group": "R-3m", "property": "point defect", "of": {"defect": "Mo vacancy"}, "method": {"name": "r²SCAN+rVV10 supercell at one k-point, searched from several starting structures in PBEsol, corrected for its size, and set against HSE06's band edges", "program": "VASP 6.6.1, with our DFT code for the band edges and the permittivity, and pydefect 0.10.1 for the correction", "known_error": "This sort of defect wasn't checked systematically, but donors' levels deeper than 0.1 eV were 0.4 eV from measured ones on average, and anion vacancies' 0.6 eV; formation energies were 0.5 eV off for Schottky and Frenkel pairs, nearly all in halides, and a like calculation of neutral oxygen vacancies was 0.8 eV off."}, "notes": ["Charges from +4 to −6 were calculated, in a supercell of 60 atoms whose images lie 10.6 Å apart. There, at one mean-value k-point, away from Γ, VASP relaxed 78 defect structures with PBEsol, and then, with r²SCAN+rVV10, the best at each charge that the defect held. A relaxation stops, often at its first step in the second functional, once it is predicted to gain under 4 meV more in the first or 8 meV in the second, and that gain is counted. One that runs out of steps may have up to 50 meV left. The size correction (after Kumagai and Oba) uses a static permittivity taken as 8 to 46 by axis. In our DFT code's perturbation theory with r²SCAN a polar vibration is too near zero in frequency to fix the permittivity, and that vibration is taken as real and very soft.", "Each charge's spin was chosen at a k-point that splits degenerate levels, and in PBEsol unless another came close there, so a higher one may be the true one. Only the nearest neighbours are listed, so longer bonds may be left out.", "The remaining notes are on the crystal's structure and ground state.", "In a wide-gap oxide of Ti, V, Nb, Ta, Mo or W, the gap in r²SCAN+rVV10 is typically 0 to 15% below the measured edge of absorption, by our tests.", "With spin–orbit coupling a gap in r²SCAN+rVV10 is usually too narrow, so it needn't be nearer the real one than the gap without."], "caution": "Some of these results are doubtful; see the notes after them.", "structure": {"cell": {"a": 5.639, "c": 24.921}, "sites": [["Ta", "6c", 0, 0, 0.127], ["Mo", "6c", 0, 0, 0.3842], ["O", "6c", 0, 0, 0.3159], ["O", "9d", 0.5, 0, 0.5], ["O", "18h", 0.1615, 0.8385, 0.0751]], "relaxed_in": "r²SCAN+rVV10", "starting_structure": "a calculated one from the Materials Project"}, "values": {"stable_charges": null, "transition_levels": null, "formation_energy_with_fermi_level_at_valence_band_top_eV": null, "formation_energy_with_fermi_level_in_mid_gap_eV": null}, "ground_state": {"method": "r²SCAN+rVV10", "program": "our DFT code", "energy_above_hull_meV_per_atom": 16, "magnetic_order": "none"}, "notes_on_the_results": {"notes": ["The band edges are HSE06's, by our DFT code, 4.0 eV apart. Aligned by the mean electrostatic potential, HSE06's valence-band top lies 0.66 eV below r²SCAN+rVV10's, and its conduction-band bottom 0.30 eV above r²SCAN+rVV10's, whose gap is 3.08 eV with the supercell's settings. These values leave out spin–orbit coupling, which narrows the ground state's gap by 0.12 eV. Unless it is said below, a deep level stays put while those edges move, so its depth changes by that edge's shift.", "The defect's levels aren't settled, since at a charge of −6 the whole cell rearranged.", "The study goes on without counting those runs of the defect, so none of the numbers below is settled. That leaves no calculated state at a charge of −6, though one there may be stable. It may lie far lower, so any formation energy below may be far too high, and any charge beyond those that were calculated is a guess. As the Fermi level rises through the gap, the defect's charge goes from +3 to +2, then +1, then −1, then −2, then −3, then −4. (+3/+2) lies 1.47 eV above the valence-band top and 2.57 eV below the conduction-band bottom. (+2/+1) lies 1.84 eV above the valence-band top and 2.20 eV below the conduction-band bottom. (+1/−1) lies 2.28 eV above the valence-band top and 1.76 eV below the conduction-band bottom. It takes more than one electron at once (negative U), and there the charge 0 lies 0.28 eV higher. (−1/−2) lies 2.49 eV above the valence-band top and 1.54 eV below the conduction-band bottom. (−2/−3) lies 3.32 eV above the valence-band top and 0.71 eV below the conduction-band bottom. (−3/−4) lies 3.50 eV above the valence-band top and 0.53 eV below the conduction-band bottom.", "At a charge of −4, one O atom nearby moves 2.6 Å, and then has 1 O at 1.45 Å. At a charge of −3, with one unpaired electron and 95% of the atoms' spin on two O, one O atom nearby moves 1.9 Å, and then has 1 O at 1.33 Å. At a charge of −2, with two unpaired electrons and 96% of the atoms' spin on two O, one O atom nearby moves 1.5 Å, and then has 1 O at 1.21 Å. At a charge of −1, with one unpaired electron and 96% of the atoms' spin on three O, one O atom nearby moves 2.8 Å, into the empty site, and then has 2 O at 1.37 Å. At a charge of +1, with one unpaired electron and 89% of the atoms' spin on three O, one O atom nearby moves 2.3 Å, and then has 1 O at 1.26 Å, while one other O atom moves 1.9 Å, and 4 atoms have between them formed 2 O–O bonds of 1.26 to 1.29 Å.", "Formation energy, not settled: 6.36 eV with the Fermi level in mid-gap (1.03 eV at the valence-band top and 2.08 eV at the conduction-band bottom), under the conditions of growth that favour the defect most, with a chemical potential, counted from the element at 0 K, of −5.07 eV for Mo, in equilibrium with O₂ gas at 1000 K and 1 bar and solid MoO₃ from the Materials Project. Under the conditions that favour it least, it costs 1.54 eV more. These energies put the crystal 16 meV per atom above its competing phases of other formulas, which is within the functional's error, so it is taken as level with them, which narrows the chemical potentials' range or fixes them.", "At a charge of 0 the defect can capture an electron from the conduction-band bottom, which frees 2.04 eV. Its luminescence isn't settled, since with the atoms held the charge of −1 didn't stay on the defect, so these numbers are only for information. The atoms then move, by 10.4 amu^½ Å in mass-weighted distance, and give 2.29 eV to phonons, which is more than that, so it gives off no light. Of that relaxation, 0.19 eV is the correction for the cell's size, mostly for the ions' polarisation beyond it. The motion and its forces are only those within the cell. By the forces that set off that motion, the phonons' mean energy is 13 meV, and so the Huang–Rhys factor is 171. The two states' parabolas cross 0.01 eV up, which is the classical barrier to capture without light. Any error in HSE06's gap passes into these energies. This capture is at the level (0/−1), 2.00 eV above the valence-band top and 2.04 eV below the conduction-band bottom. That isn't among the levels above, since the state at a charge of 0 misses being stable by 0.28 eV where it comes nearest. In that state, one O atom nearby moves 3.2 Å, into the empty site, and then has 2 O at 1.38 to 1.47 Å, and 4 atoms have between them formed 3 O–O bonds of 1.38 to 1.47 Å.", "At a charge of +4 and −6 at least one starting structure didn't settle, or rearranged the whole cell, and is left out. At a charge of −4 or above, the vacancy's holes can bond the anions around it in many ways. So further starting structures brought those anions together, or moved one towards the empty site. The most promising new structures, if any, were also relaxed in r²SCAN+rVV10, and count where it finds them clearly lower. A still lower one isn't ruled out.", "These further numbers aren't settled. A state at a charge of −6 isn't counted, since the whole cell rearranged. If it is counted, then by r²SCAN+rVV10's own states, at +4, +3, +2, +1, 0, −1, −2, −3, −4 and −6, (−2/−6) lies 1.32 eV below the conduction-band bottom."]}, "run_times": {"this_property": ["Our DFT code, r²SCAN single point, 2 runs (15 atoms): 3 s (49 k-points) and 11 s (196 k-points) on 4 vCPUs (AMD EPYC).", "Our DFT code, r²SCAN single point with band energies, 3 runs (15 atoms): from 5 s (49 k-points, bands at 7 k-points) to 8 s (108 k-points, bands at 4 k-points) on 4 vCPUs (AMD EPYC), summing to 21 s.", "Our DFT code, HSE06 single point with band energies (15 atoms, 25 k-points, bands at 1 k-point): 24 s on 16 vCPUs (AMD EPYC).", "Our DFT code, r²SCAN DFPT Γ-point phonons, permittivity and Born charges with their ground state (15 atoms, 49 k-points, further k-points of its own for the field's response): 27 s on 16 vCPUs (AMD EPYC).", "pydefect, finite-size charge corrections, 90 runs: 2 to 6 s each on 4 vCPUs (AMD EPYC), summing to 4.6 min.", "Its runs, timed or not, include those on the perfect crystal, and any on an element, but not those behind its hull of competing phases."]}}